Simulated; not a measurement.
{"formula": "LiVO(PO4)", "space_group": "P-1", "property": "effective masses", "method": {"name": "r²SCAN+U without spin–orbit coupling or phonons, as the bare bands' conductivity masses, averaged over each edge's carriers at 300 K", "program": "The DFT code and BoltzTraP2 26.3.1"}, "notes": ["A carrier's mass is the harmonic mean over directions.", "The distance to the next band is the least at one k-point, among the states within 0.1 eV of the edge.", "The moments are held in their order, which a real crystal may have lost at 300 K. Another order, even of nearly the same energy, can halve or double a heavy mass.", "Values are capped at 50 mₑ. A heavier mass is only rough, and the interpolation's noise can make it far too light.", "These masses can depend strongly on the U, and with the same U two codes differed by a quarter in one of our tests. Real carriers in such a crystal may hop as small polarons, which are left out.", "Coordinates of k are in the reciprocal axes of the conventional cell.", "The remaining notes are on the crystal's structure and ground state.", "r²SCAN+U can choose the wrong magnetic order, or give one to a crystal that really has none.", "A U can give moments to a compound with one d electron that really has none, as it does the metal SrVO₃, and VO₂, whose ions really pair."], "caution": "Some of these results are doubtful; see the notes after them.", "structure": {"cell": {"a": 6.833, "b": 7.123, "c": 7.823, "alpha": 90.01, "beta": 88.63, "gamma": 62.93}, "sites": [["Li", "2i", 0.1904, 0.3191, 0.4298], ["Li", "2i", 0.2943, 0.7898, 0.0721], ["V", "2i", 0.2508, 0.5292, 0.7661], ["V", "2i", 0.2553, 0.0256, 0.7368], ["P", "2i", 0.2322, 0.7418, 0.4079], ["P", "2i", 0.2701, 0.2526, 0.0933], ["O", "2i", 0.0544, 0.4126, 0.1793], ["O", "2i", 0.0706, 0.85, 0.2633], ["O", "2i", 0.1454, 0.6167, 0.5241], ["O", "2i", 0.2437, 0.0811, 0.9913], ["O", "2i", 0.2268, 0.7589, 0.8326], ["O", "2i", 0.2676, 0.2415, 0.674], ["O", "2i", 0.2674, 0.9032, 0.5131], ["O", "2i", 0.3672, 0.3642, 0.9745], ["O", "2i", 0.423, 0.157, 0.2452], ["O", "2i", 0.4435, 0.5903, 0.3133]], "relaxed_in": "r²SCAN+U (U = 1 eV on V)", "starting_structure": "a calculated one from the Materials Project"}, "values": {"electron_mass_mₑ": 3.1, "electron_masses_by_direction_mₑ": {"at 3° from b": 1.4, "at 4° from the normal to the bc plane": 4.5, "along c": "over 50"}, "electron_density_of_states_mass_mₑ": 4.7, "effective_density_of_conduction_states_at_300_K_per_cm3": 2.6e+20, "conduction_bottom_at": "zone-boundary point k = (0.5, 0, 0.5)", "distance_to_the_next_conduction_band_of_its_spin_eV": 0.03, "hole_mass_mₑ": 14, "hole_masses_by_direction_mₑ": {"at 11° from [101]": 6.7, "at 9° from [1−1−1]": 16, "at 22° from [01−1]": "over 50"}, "hole_density_of_states_mass_mₑ": 14, "effective_density_of_valence_states_at_300_K_per_cm3": 1.4e+21, "valence_top_at": "zone-boundary point k = (0.5, 0, 0)", "distance_to_the_next_valence_band_of_its_spin_eV": 0.04}, "ground_state": {"method": "r²SCAN+U", "program": "dft", "energy_above_hull_meV_per_atom": 11, "magnetic_order": "antiferromagnetic"}, "notes_on_the_results": {"notes": ["Electrons, whose edge lies at the zone-boundary point k = (0.5, 0, 0.5): 1.37 mₑ at 3° from b, 4.48 at 4° from the normal to the bc plane and 240 along c, with a harmonic mean of 3.13. Their density-of-states mass, with all bands and valleys, is 4.71 mₑ. At the edge's own wavevector, the next band of its spin lies 0.10 eV higher. Among the states within 0.1 eV of the edge, that vertical distance falls to about 0.03 eV.", "Holes, whose edge lies at the zone-boundary point k = (0.5, 0, 0): 6.66 mₑ at 11° from [101], 15.8 at 9° from [1−1−1] and 220 at 22° from [01−1], with a harmonic mean of 13.8. Their density-of-states mass, with all bands and valleys, is 14.5 mₑ. At the edge's own wavevector, the next band of its spin lies 0.18 eV lower. Among the states within 0.1 eV of the edge, that vertical distance falls to about 0.04 eV.", "The gap of these bands, 1.62 eV, is well under HSE06's, 3.21, but HSE06 can overstate the gaps of such compounds, so either may be the nearer.", "The remaining notes are on the crystal's structure and ground state.", "The crystal lies 11 meV per atom above another structure of this formula, one from the Materials Project in space group Pnma."], "on_the_method": {"known_error": "We have no test on magnets or on bands as narrow as its electrons' and holes', whose masses depend strongly on the functional and the U, and whose real carriers often hop as small polarons."}}, "run_times": {"this_property": ["r²SCAN+U single point with band energies, 4 runs (32 atoms, 120 k-points, spin-polarised): from 1.7 min (bands at 85 k-points) to 2.9 min (bands at 320 k-points) on 16 vCPUs (AMD EPYC), summing to 9.7 min.", "BoltzTraP2, band interpolation and Boltzmann transport (32 atoms, 10 bands, 338 irreducible k-points): 4 s on 4 vCPUs (AMD EPYC).", "Together these used 2.6 vCPU-hours."]}}